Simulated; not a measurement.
{"formula": "Ti2RhIn", "space_group": "P4/mmm", "property": "orbital make-up of the electronic states", "method": {"name": "r²SCAN, with Löwdin's projections of the states", "program": "our DFT code", "known_error": "In our tests on 61 crystals, our DFT code and VASP agreed within 0.05 eV on a centre and 1 point on a share nine times in ten, but another choice of orbitals often changes a share by 10 to 60% of itself, and typically moves a centre by 0.1 eV, or by 0.3 for an early metal's d and 0.7 for a metal's p."}, "notes": ["Our DFT code projects the states on free atoms' orbitals, made orthogonal by Löwdin's method, and our own script averages over energy, so counts and shares are approximate.", "A shell's centre is the mean energy of the middle 80% of its filled states, over all its element's atoms, and its marks are the means around their 10% and 90% points. Its count includes its share of the bonds, so a formally empty shell has one too.", "Energies are from the Fermi level, and states are counted down to −12 eV, or −17 for Ti 3d, In 5s and In 5p. A shell may have gaps between its marks, so its centre is a mean and needn't be a level. Weight in a distant band can pull a mark far out, and the centre too.", "Densities of states are of both spins, and are converged to about 5%, except beside narrow peaks and in dips. Those at the Fermi level are averaged over about 0.1 eV, so beside a steep edge they take in its tail.", "The rest of the states lies in shells that aren't named, such as most elements' outer s, or in no orbital, as between the atoms. Most metals' empty p shells aren't projected on, so their neighbours' counts and shares take in part of that weight.", "These states are calculated without spin–orbit coupling, which would split In 5p.", "The remaining notes are on the crystal's structure and ground state.", "r²SCAN can give a metal moments that are too large, or that the real one lacks, and can choose the wrong order."], "values": {"filled_shells": {"Ti 3d": {"electrons_per_atom": 2.8, "centre_eV": -1.85, "lower_mark_eV": -4.3, "upper_mark_eV": -0.3}, "Rh 4d": {"electrons_per_atom": 8.3, "centre_eV": -3.3, "lower_mark_eV": -4.5, "upper_mark_eV": -1.7}, "In 5s": {"electrons_per_atom": 1.1, "centre_eV": -6.3, "lower_mark_eV": -9.2, "upper_mark_eV": -2.6}, "In 5p": {"electrons_per_atom": 2.5, "centre_eV": -3.21, "lower_mark_eV": -7.3, "upper_mark_eV": -1.0}}, "states_at_the_fermi_level_per_eV_per_atom": 0.93, "mean_states_per_eV_per_atom_in_ranges_from_the_fermi_level": {"−1.5 to 0 eV": 0.73, "−0.3 to 0 eV": 0.63, "0 to 0.3 eV": 0.74, "0 to 1.5 eV": 1.06}, "shares_at_the_fermi_level_percent": {"Ti 3d": 77, "Rh 4d": 8, "In 5p": 4, "In 5s": 1, "the rest": 10}, "states_at_the_fermi_level_per_eV_per_atom_of_its_element": {"Ti 3d": 1.44, "Rh 4d": 0.28, "In 5s": 0.026, "In 5p": 0.14}}, "structure": {"cell": {"a": 2.919, "c": 7.999}, "sites": [["Ti", "2g", 0, 0, 0.2141], ["Rh", "1c", 0.5, 0.5, 0], ["In", "1d", 0.5, 0.5, 0.5]], "relaxed_in": "r²SCAN", "starting_structure": "a calculated one from the Alexandria database"}, "ground_state": {"method": "r²SCAN", "program": "our DFT code", "energy_above_hull_meV_per_atom": 49, "magnetic_order": "antiferromagnetic"}, "notes_on_the_results": {"notes": ["Within 1.5 eV of the Fermi level the density of states, per eV and atom and averaged over about 0.1 eV, is highest (1.80) at the upper end of that range. Within 1.5 eV of the Fermi level it is lowest (0.48) at −0.20 eV."]}, "run_times": {"this_property": ["Our DFT code, r²SCAN single point with density of states (4 atoms, 720 k-points, 4,356-point k-mesh for the density of states, spin-polarised): 87 s on 4 vCPUs (AMD EPYC)."]}}